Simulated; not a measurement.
{"formula": "Zr6CoPt2", "space_group": "Amm2", "property": "Bader charges", "method": {"name": "r²SCAN, with Bader's analysis of the density", "program": "our DFT code", "known_error": "In our tests on over 100 crystals, our DFT code's and VASP's mean charges of an element differed by 0.01 e in the median, and by about 0.3 e at most, in perchlorates, where our DFT code's match a calculation with all the electrons."}, "notes": ["Sites are numbered by element in the order of the structure's list, and are given only where an element's atoms differ by 0.05 e or more.", "A Bader charge is not an oxidation state: in a salt it's usually smaller, and in an alloy it also counts how the atoms share the space.", "Our own script averages the atoms' charges, and gives any maximum of the density on a bond between two like atoms of a non-metal or metalloid to those atoms.", "Electrons between the atoms, as in an electride, count as an atom's unless the density has a maximum there.", "The values leave out spin–orbit coupling.", "The remaining notes are on the crystal's structure and ground state.", "r²SCAN puts the magnetic metals Cr, Fe and Co too low in energy beside many of their compounds, so one that has been made can seem unstable, most of all where that element is among its competing phases."], "structure": {"cell": {"a": 3.436, "b": 13.721, "c": 7.512}, "sites": [["Zr", "2a", 0, 0, 0], ["Zr", "2b", 0.5, 0, 0.3531], ["Zr", "4d", 0, 0.194, 0.3505], ["Zr", "4e", 0.5, 0.1285, 0.6942], ["Co", "2a", 0, 0, 0.6231], ["Pt", "4e", 0.5, 0.1609, 0.0588]], "relaxed_in": "r²SCAN", "starting_structure": "a calculated one from the Alexandria database"}, "values": {"mean_charges_e": {"Zr": 1.11, "Co": -2.04, "Pt": -2.3}, "charges_of_unlike_sites_e": {"Zr1": 1.42, "Zr2": 0.81, "Zr3": 1.2, "Zr4": 1.0}, "mean_basin_volumes_Å3": {"Zr": 16.7, "Co": 20.7, "Pt": 28.1}}, "ground_state": {"method": "r²SCAN", "program": "our DFT code", "energy_above_hull_meV_per_atom": 65, "magnetic_order": "none"}, "run_times": {"this_property": ["Our DFT code, r²SCAN single point with Bader charges (9 atoms, 540 k-points): 60 s on 4 vCPUs (AMD EPYC)."]}}